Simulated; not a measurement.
{"formula": "TbFe2Zn20", "space_group": "Fd-3m", "property": "relaxed structure and formation energy", "method": {"name": "r²SCAN", "program": "our DFT code", "known_error": "On magnetic metals in our tests, it missed measured formation enthalpies by 0.08 eV per atom and volumes by 2% on average. Its competing phases and elements may have used any of our builds. Put on one zero, their energies agreed within 0.13 meV per atom in nine of ten, but about one magnetic run in fifty ended in another state."}, "notes": ["A learned potential took the relaxation's first steps, and DFT finished it. No distortion of lower symmetry was looked for, except any that an order of spins or orbitals brings, so the crystal may be unstable against one.", "The hull is built from a list of measured and predicted phases of these elements, in the same method. Most of those were relaxed by a learned potential and then loosely by DFT, which in a few left the potential's cell as it was.", "The states at the Fermi level are averaged over about 0.1 eV.", "A label such as Zn1 counts that element's sites, in the structure's order.", "Our list of phases has no other structure of this formula, so none was compared.", "Tb is calculated as trivalent, with its 4f electrons held in the core, so their moment and levels are left out. Its PAW file is pslibrary's, regenerated with an added f projector that was set by agreement with VASP.", "Holding 4f in the core leaves false steps in formation energy from one lanthanide to the next. The energy above the hull mostly cancels these steps. r²SCAN puts the magnetic metals Cr, Fe and Co too low in energy beside many of their compounds, so one that has been made can seem unstable, most of all where that element is among its competing phases. In our tests, the formation energies of CoSb, Co₂P, Zr₂Co, HfCo₂, FeGe, FeSi and Cr₃Si lay about 0.1 to 0.2 eV per atom above measured ones, but those of Pt's alloys with Cr or Fe (CrPt₃, FePt, FePt₃ and Fe₃Pt) lay about as far below. A frozen 4f shell overstates the lanthanides' contraction.", "r²SCAN can give a metal moments that are too large, or that the real one lacks, and can choose the wrong order."], "caution": "Some of these results are doubtful; see the notes after them.", "structure": {"origin_choice": 2, "cell": {"a": 13.91}, "sites": [["Tb", "8a", 0.125, 0.125, 0.125], ["Fe", "16d", 0.5, 0.5, 0.5], ["Zn", "16c", 0, 0, 0], ["Zn", "48f", 0.4894, 0.125, 0.125], ["Zn", "96g", 0.0588, 0.0588, 0.3266]], "relaxed_in": "r²SCAN", "before_relaxation": {"source": "a calculated one from the Materials Project", "space_group": "Fd-3m", "origin_choice": 2, "cell": {"a": 13.919}, "sites": [["Tb", "8a", 0.125, 0.125, 0.125], ["Fe", "16d", 0.5, 0.5, 0.5], ["Zn", "16c", 0, 0, 0], ["Zn", "48f", 0.4894, 0.125, 0.125], ["Zn", "96g", 0.0586, 0.0586, 0.3269]]}}, "values": {"formation_energy_eV_per_atom": -0.111, "energy_above_hull_meV_per_atom": 23, "band_gap_eV": 0.0, "states_at_fermi_level_per_eV_per_atom": 0.27, "unenhanced_sommerfeld_coefficient_mJ_per_K2_per_mol_of_atoms": 0.65, "density_g_per_cm3": 7.79, "volume_Å3_per_atom": 14.63, "magnetic_order_without_4f_moments": "ferromagnetic", "kind_of_order_is_decided_in_this_method": false, "net_moment_without_4f_moments_μB_per_formula_unit": 2.35, "dimensions_of_bonding": 3, "is_polar": false, "nearest_neighbours_Å": {"Fe–Zn": 2.46, "Zn–Zn": 2.6, "Tb–Zn": 3.01}, "neighbours": {"Tb": "16 Zn (4 at 3.01 and 12 at 3.09 Å)", "Fe": "12 Zn (6 at 2.46 and 6 at 2.68 Å) [icosahedron]", "Zn1": "12 Zn at 2.98 Å and 2 Tb at 3.01 Å", "Zn2": "2 Fe at 2.46 Å and 10 Zn (2 at 2.61, 4 at 2.67 and 4 at 2.73 Å)", "Zn3": "10 Zn at 2.60 to 2.98 Å, 1 Fe at 2.68 Å and 1 Tb at 3.09 Å"}, "lowest_mixture_of_other_formulas": [{"formula": "TbZn11", "space_group": "I4_1/amd", "share_of_atoms": 0.522, "formation_energy_eV_per_atom": -0.239, "structure_is_by_analogy": true}, {"formula": "FeZn13", "space_group": "C2/m", "share_of_atoms": 0.255, "formation_energy_eV_per_atom": -0.009, "structure_is_from": "the Materials Project"}, {"formula": "Fe4Zn9", "space_group": "I-43m", "share_of_atoms": 0.224, "formation_energy_eV_per_atom": -0.031, "structure_is_from": "the Materials Project"}], "energy_above_that_mixture_meV_per_atom": 23}, "measured": ["The measured magnetic order of its Tb atoms is ferromagnetic, at 20 K, by neutron diffraction, on a single crystal (Tian et al., arXiv:1003.4911, 2010). The calculation holds the 4f electrons of Tb in the core, and so leaves out their moments.", "A real order can be non-collinear, or repeat over a longer distance than any of the few arrangements that are calculated."], "notes_on_the_results": {"notes": ["The formation energy is relative to hcp Tb (taken without spin, though weak 5d moments would lower that metal by about 20 meV per atom in r²SCAN with 4f frozen), ferromagnetic bcc Fe and hcp Zn.", "The relaxed crystal is itself among the listed phases, one from the Materials Project, and the Materials Project or the COD lists a sample in its space group.", "The magnetic order is undecided, since the lowest states are too close to rank with confidence."]}, "run_times": {"relaxation_and_ground_state": ["The learned potential PET-OMat, first guess at the structure, which DFT may not use (46 atoms): 11 s on 4 vCPUs (AMD EPYC).", "Our DFT code, r²SCAN single point (46 atoms, 16 k-points, spin-polarised): 44 s on 4 vCPUs (Intel Xeon).", "Our DFT code, r²SCAN single point, 12 runs: from 8 s (46 atoms, 4×4×4 k-mesh, light settings) to 3.5 min (92 atoms, 32 k-points, spin-polarised, light settings) on 16 vCPUs, summing to 13 min.", "Our DFT code, r²SCAN relaxation, 3 runs (46 atoms, 4×4×4 k-mesh, spin-polarised, 4 steps): 30 to 73 s each on 16 vCPUs, summing to 2.6 min.", "Our DFT code, r²SCAN single point with band energies (46 atoms, 5×5×5 k-mesh, bands at 32 k-points, spin-polarised): 68 s on 16 vCPUs (Intel Xeon).", "Together these used 4.5 vCPU-hours."]}}